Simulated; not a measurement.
{"formula": "Ag4HgGe2S7", "space_group": "Cc", "property": "point defect", "of": {"defect": "Sr on Ag's site", "site": ["Ag", "4a", 0, 0.1067, 0]}, "method": {"name": "HSE06 supercell at one k-point, with the atoms held where r²SCAN left them after a search in PBEsol, and corrected for its size", "program": "VASP 6.6.1, with our DFT code for the band gap and the permittivities, and pydefect 0.10.1 for the correction", "known_error": "Twenty donors' levels were 0.13 eV from measured ones on average, but the eight deeper than 0.1 eV were 0.3 off and the worst 1.2."}, "notes": ["VASP then ran HSE06 on three of the defect's structures and on the perfect cell, with the atoms held. Those are the states that were stable in r²SCAN or might become so, and the hybrid hasn't tested any other charge. The valence-band top is the perfect cell's highest level, moved by r²SCAN's step from its k-point to the true top, and the gap of 1.6 eV is HSE06's by our DFT code. These values leave out spin–orbit coupling, which hardly changes the ground state's gap.", "Only the nearest neighbours are listed, so longer bonds may be left out.", "A shallow level's depth isn't the hybrid's own, since the model takes its mass and permittivity from the study in r²SCAN.", "The remaining notes are on the crystal's structure and ground state.", "r²SCAN puts Cu's and Ag's filled d levels too high, so such a compound's gap is typically 0.6 to 1.1 eV too narrow, and can close."], "caution": "Some of these results are doubtful; see the notes after them.", "values": {"host_band_gap_eV": 1.62, "stable_charges": [1, 0], "transition_levels": [{"charges": "+1/0", "above_valence_band_eV": 1.61, "below_conduction_band_eV": 0.01, "kind": "shallow donor"}]}, "structure": {"cell": {"a": 17.621, "b": 6.818, "c": 10.585, "beta": 92.79}, "sites": [["Ag", "4a", 0, 0.1067, 0], ["Ag", "4a", 0.0644, 0.2815, 0.3645], ["Ag", "4a", 0.2144, 0.3136, 0.0716], ["Ag", "4a", 0.2775, 0.1711, 0.4555], ["Hg", "4a", 0.4293, 0.1648, 0.186], ["Ge", "4a", 0.1385, 0.179, 0.7119], ["Ge", "4a", 0.3487, 0.3291, 0.7844], ["S", "4a", 0.0495, 0.3299, 0.8215], ["S", "4a", 0.1074, 0.1254, 0.1683], ["S", "4a", 0.1638, 0.3384, 0.5404], ["S", "4a", 0.2439, 0.1703, 0.8556], ["S", "4a", 0.3147, 0.3594, 0.2522], ["S", "4a", 0.3902, 0.1855, 0.6122], ["S", "4a", 0.4342, 0.2882, 0.9418]], "relaxed_in": "r²SCAN", "starting_structure": "a calculated one from the Materials Project"}, "ground_state": {"method": "r²SCAN", "program": "our DFT code", "energy_above_hull_meV_per_atom": 3, "magnetic_order": "none"}, "notes_on_the_results": {"notes": ["Charges from +1 to −1 were calculated, in a supercell of 84 atoms whose images lie 10.6 Å apart. There, at one mean-value k-point, away from Γ, VASP relaxed eleven defect structures with PBEsol, and then, with r²SCAN, the best at each charge that the defect held. A relaxation stops, often at its first step in the second functional, once it is predicted to gain under 4 meV more in the first or 8 meV in the second, and that gain is counted. One that runs out of steps may have up to 50 meV left. The size correction (after Kumagai and Oba) uses a static permittivity of 11.6 to 14.5 by axis. Of three sites it is on the one that is lowest at a charge of +1, by 0.15 and 0.20 eV in PBEsol. Its other charges were started only there, and on another site its levels may differ. Of the four sites that Ag has, only three were calculated.", "As the Fermi level rises through the gap, the defect's charge goes from +1 to 0. (+1/0) is shallow: no deeper state of its electron was found, and a hydrogen-like model with a calculated band mass of 0.18 free-electron masses binds it by roughly 0.014 eV. No negative state was found to be stable in the gap (though the crossing (+1/−1) lies only 0.17 eV inside the conduction band).", "Counting from the valence-band top, the study from r²SCAN's energies, in the same gap, has (+1/0) shallow, about 0.014 eV from the conduction-band bottom by a hydrogen-like model.", "At a charge of +1, it has 5 S at 2.89 to 3.26 Å, where Ag had 4 S at 2.52 to 2.72 Å, and lies 0.5 Å off the site.", "In HSE06 some of the charge is in a band at a charge of 0, so that state is left out.", "At a charge of −1 the extra electrons spread widely from each of the search's usual starting structures that settled in PBEsol, whose conduction band lies too low. So four distorted starting structures were relaxed again at a k-point where that band lies 0.43 eV higher. The lowest structure that kept those electrons localised was relaxed in r²SCAN at the usual k-point, and kept them there too.", "These further numbers aren't settled. A state at a charge of 0 isn't counted, since some of the charge is in a band. If it is counted, then by HSE06's own states, at +1, 0 and −1, (+1/0) lies 0.55 eV inside the conduction band. The energy of so spread an electron depends on the cell. At its one k-point, the perfect crystal's lowest empty level lies 0.60 eV above the conduction-band bottom, and the electron gains up to 0.07 eV by exchange with itself."]}, "run_times": {"this_property": ["Our DFT code, HSE06 single point with band energies (28 atoms, 30 k-points, bands at 3 k-points): 9.1 min on 32 vCPUs (AMD EPYC).", "Our DFT code, r²SCAN single point with band energies (28 atoms, 30 k-points, bands at 4 k-points): 18 s on 16 vCPUs (AMD EPYC).", "Our DFT code, r²SCAN DFPT Γ-point phonons, permittivity and Born charges with their ground state (28 atoms, 45 k-points, 144-point k-mesh for the density and further k-points of its own for the field's response): 14 min on 16 vCPUs (AMD EPYC).", "Our DFT code, r²SCAN DFPT Γ-point phonons with their ground state (28 atoms, 162 k-points): 23 min on 16 vCPUs (AMD EPYC).", "pydefect, finite-size charge corrections, 16 runs: 2 to 4 s each on 4 vCPUs (AMD EPYC), summing to 44 s.", "Its runs, timed or not, include those on the perfect crystal, and the semilocal search for the defect's structures."]}}